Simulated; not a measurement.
{"material": "amorphous Si₂₂Ge₁₉Te₅₉", "family": "selector and phase-change alloys", "design": {"base": "Te", "second": "Ge", "second_percent": 19, "third": "Si", "third_percent": 22, "fourth": null, "fourth_percent": 0}, "nominal_atomic_percent": {"Ge": 19.0, "Si": 22.0, "Te": 59.0}, "method": "One cell of this glass, which learned potentials quenched from the melt and DFT then relaxed. One cell's values scatter about the glass's. The melts were cooled under a load, which was chosen to bring six trial glasses near their measured densities. So fast a quench leaves more disorder than a real glass has, and the composition may really crystallise or unmix. VASP then calculated the cells in r²SCAN+rVV10 at one k-point, without spin. A cell counts as relaxed if no force is over 0.15 eV/Å. A learned potential proposes how the ions follow a strain or a field, and directions in which it slides are pinned. That can leave one cell's modulus a fifth too high. The moduli are Voigt's averages, an upper bound. Neighbours are counted within 0.4 Å of the sum of their covalent radii but not across four-membered rings, and their means are over the atoms. The mean bond length averages each kind of bond's median. The formation energy is from the elements' crystals and molecules, whose runs had their own cutoff and k-meshes, with no correction. The electrons' responses are plain r²SCAN's. The spectrum is of independent electrons on a finer mesh, with the empty bands raised by HSE06's shift. Tauc's line is fitted where α is 100,000 to 400,000 per cm. The index is at 1550 nm, from that spectrum alone. The index leaves out the defects' absorption, below the Tauc gap or under 0.25 eV in r²SCAN. A nearly gapless cell's index can be a fifth from the others'.", "check_against_measurements": {"summary": "Against measurements on chalcogenide films and glasses, this method's mean error, and its root-mean-square error in a change, were: density 3% low and 4% (32 cases, and 1 with no value); Young's modulus 14% low and 20% (32 cases); index 7% high and 11% (18 cases); dielectric constant κ 4% high and 24% (8 cases, and 2 with no value); Tauc gap 22% low and 29% (27 cases). Over amorphous materials of all sorts, they were 1% high and 2% for 50 bond lengths, and 1% high and 13% for 53 coordination numbers. Between like materials the Tauc gap did no better than predicting no change. There were too few cases to judge dielectric constant κ. No formation energy or thermal conductivity was compared.", "properties": {"density": {"bar": "met", "least_change_taken_as_resolved": "10%"}, "Young's modulus": {"bar": "missed, with an error in a change of 20%, against a bar of 13% and 44% for predicting no change", "least_change_taken_as_resolved": "22%"}, "refractive index": {"bar": "missed, with an error in a change of 11%, against a bar of 3.5% and 22% for predicting no change", "least_change_taken_as_resolved": "13%"}, "mean bond length": {"bar": "missed, with an error in a change of 2.7% among films, against a bar of 2% and 22% for predicting no change", "least_change_taken_as_resolved": "4%"}, "mean coordination number": {"bar": "missed, with an error in a change of 13% (15% among films), against a bar of 10% and 69% for predicting no change", "least_change_taken_as_resolved": "17%"}}, "failed": {"Tauc gap, between like materials": "an error in a change of 29%, against a bar of 9% and 24% for predicting no change"}}, "atoms_in_the_cell": {"Ge": 19, "Si": 22, "Te": 59}, "density_g_per_cm3": 4.845, "youngs_modulus_gpa": 24.496, "mean_coordination": 2.88, "mean_bond_length_angstrom": 2.622, "formation_energy_ev_per_atom": 0.041, "bulk_modulus_gpa": 17.525, "shear_modulus_gpa": 9.667, "failures": [], "structure_from_the_learned_potential": {"cubic_cell_side_angstrom": 14.848, "positions_angstrom": {"Ge": [[3.706, 4.721, 6.499], [6.987, 10.026, 1.783], [0.933, 8.239, 5.963], [5.205, 14.343, 12.533], [14.65, 8.758, 9.245], [9.874, 4.965, 2.702], [7.157, 12.389, 12.584], [8.424, 10.057, 12.318], [14.293, 9.32, 4.159], [6.526, 5.599, 3.132], [10.935, 13.602, 1.064], [13.652, 13.426, 10.334], [8.124, 1.071, 9.673], [12.423, 2.538, 11.136], [9.762, 5.057, 6.164], [12.032, 4.928, 5.175], [0.113, 14.445, 6.676], [2.132, 8.951, 1.822], [10.722, 3.748, 12.893]], "Si": [[11.219, 0.165, 8.054], [8.366, 12.312, 3.721], [1.319, 12.558, 2.009], [2.554, 1.492, 2.368], [3.756, 5.88, 11.985], [0.028, 2.586, 14.477], [0.11, 11.667, 3.906], [11.639, 8.186, 6.75], [2.01, 12.634, 10.581], [11.918, 2.333, 7.614], [7.457, 4.784, 11.674], [3.666, 7.206, 3.982], [0.511, 5.846, 12.335], [14.263, 13.824, 1.367], [8.955, 7.107, 0.198], [4.47, 1.502, 6.015], [13.983, 1.353, 1.405], [7.226, 14.157, 0.651], [5.544, 9.005, 9.929], [4.65, 6.775, 10.012], [4.082, 11.945, 9.767], [5.416, 13.799, 9.068]], "Te": [[6.477, 5.167, 9.389], [7.12, 8.363, 13.877], [9.098, 14.828, 6.678], [5.063, 1.125, 10.32], [9.901, 12.289, 5.752], [9.536, 11.044, 1.906], [8.632, 7.402, 2.767], [2.17, 10.973, 0.199], [3.302, 13.944, 2.729], [6.422, 2.801, 6.861], [11.009, 9.587, 12.506], [5.855, 12.065, 0.366], [14.551, 8.069, 1.864], [8.319, 2.445, 12.169], [2.579, 13.694, 12.827], [10.872, 0.244, 10.545], [14.428, 1.291, 12.369], [13.553, 6.989, 11.019], [7.975, 14.733, 2.98], [2.81, 6.568, 8.341], [5.591, 4.913, 13.43], [2.539, 2.51, 0.008], [4.77, 10.565, 11.823], [6.337, 11.029, 4.276], [2.907, 9.606, 4.332], [12.039, 9.518, 8.816], [13.338, 6.294, 6.961], [2.072, 4.046, 11.448], [2.38, 2.317, 7.077], [5.639, 1.062, 14.657], [4.573, 2.455, 3.613], [13.04, 13.334, 3.6], [12.987, 12.676, 14.411], [12.755, 13.044, 7.696], [11.224, 8.202, 0.04], [8.939, 4.57, 0.297], [7.752, 13.112, 9.782], [1.117, 14.63, 9.3], [8.056, 9.045, 9.892], [0.15, 10.967, 11.062], [9.134, 14.074, 13.818], [1.678, 5.84, 4.751], [9.652, 6.014, 11.787], [13.882, 4.922, 14.226], [12.437, 5.537, 2.703], [0.394, 2.104, 3.491], [2.226, 7.617, 13.002], [9.173, 7.491, 6.748], [4.948, 13.861, 6.541], [5.714, 6.883, 5.351], [4.365, 10.196, 7.989], [1.215, 12.056, 6.15], [3.97, 7.072, 1.493], [12.209, 2.367, 5.149], [11.52, 1.588, 1.356], [9.983, 3.78, 8.405], [8.195, 3.711, 4.51], [11.701, 9.381, 4.535], [13.931, 2.908, 8.931]]}}, "structure_relaxed_by_dft": {"cubic_cell_side_angstrom": 14.835, "positions_angstrom": {"Ge": [[3.672, 4.771, 6.604], [6.844, 9.947, 1.84], [0.86, 8.128, 5.948], [5.171, 14.376, 12.512], [14.771, 8.812, 9.188], [9.882, 5.006, 2.668], [7.065, 12.426, 12.533], [8.4, 10.112, 12.28], [14.301, 9.221, 4.093], [6.543, 5.571, 3.093], [10.876, 13.596, 1.156], [13.563, 13.294, 10.3], [8.39, 1.18, 9.541], [12.533, 2.758, 11.139], [9.817, 5.059, 6.108], [12.091, 4.914, 5.094], [0.145, 14.359, 6.62], [2.216, 8.888, 1.812], [10.579, 3.606, 13.06]], "Si": [[11.288, 0.155, 8.031], [8.233, 12.384, 3.743], [1.307, 12.527, 2.063], [2.504, 1.531, 2.427], [3.748, 5.938, 11.95], [0.039, 2.562, 14.516], [0.126, 11.577, 3.936], [11.677, 8.154, 6.738], [2.014, 12.638, 10.552], [12.004, 2.308, 7.562], [7.38, 4.765, 11.656], [3.733, 7.134, 4.034], [0.484, 5.847, 12.331], [14.234, 13.779, 1.426], [8.988, 6.923, 14.596], [4.51, 1.526, 6.05], [13.985, 1.315, 1.448], [7.255, 14.12, 0.64], [5.522, 9.057, 9.916], [4.664, 6.835, 9.985], [4.099, 11.996, 9.753], [5.387, 13.891, 9.13]], "Te": [[6.501, 5.226, 9.346], [7.057, 8.409, 13.785], [9.121, 0.023, 6.691], [4.865, 1.177, 10.408], [9.682, 12.256, 5.817], [9.374, 11.005, 2.005], [8.586, 7.339, 2.557], [2.202, 10.964, 0.248], [3.234, 13.971, 2.815], [6.544, 2.717, 6.863], [10.987, 9.431, 12.372], [5.84, 12.026, 0.298], [14.653, 7.919, 1.809], [8.2, 2.401, 12.078], [2.598, 13.661, 12.838], [10.95, 0.407, 10.547], [14.499, 1.359, 12.346], [13.599, 7.032, 10.922], [8.004, 14.817, 2.94], [2.783, 6.706, 8.351], [5.541, 4.891, 13.4], [2.547, 2.582, 0.074], [4.742, 10.609, 11.818], [6.066, 11.26, 4.138], [2.904, 9.497, 4.355], [12.094, 9.498, 8.801], [13.367, 6.252, 6.958], [2.086, 4.087, 11.429], [2.445, 2.322, 7.196], [5.627, 1.022, 14.664], [4.544, 2.491, 3.65], [13.041, 13.253, 3.685], [12.925, 12.668, 14.458], [12.748, 12.988, 7.606], [11.101, 8.339, 0.039], [8.797, 4.396, 0.342], [7.755, 13.228, 9.837], [1.023, 14.587, 9.301], [8.038, 9.201, 9.818], [0.205, 10.927, 11.1], [9.168, 14.02, 13.796], [1.739, 5.723, 4.771], [9.612, 6.015, 11.974], [13.774, 4.865, 14.132], [12.459, 5.527, 2.606], [0.344, 2.119, 3.56], [2.193, 7.61, 13.047], [9.217, 7.457, 6.844], [4.94, 13.864, 6.592], [5.832, 6.872, 5.336], [4.352, 10.241, 7.979], [1.188, 11.894, 6.224], [4.075, 6.975, 1.537], [12.098, 2.327, 5.079], [11.519, 1.563, 1.342], [10.068, 3.765, 8.385], [8.225, 3.687, 4.488], [11.711, 9.305, 4.505], [14.023, 2.902, 8.859]]}}, "run_times": ["melt and quench on a learned NEP in LAMMPS, and an anneal on PET-MAD-S 1.6, 6 runs (100 atoms): 911 to 1,657 s each on 4 vCPUs (AMD EPYC).", "r²SCAN+rVV10 relaxation in VASP, 6 runs (100 atoms): 535 to 2,628 s each on 16 vCPUs (AMD EPYC, Intel Xeon).", "r²SCAN response to a field in VASP, with no result, 2 runs: 86 to 119 s each on 16 vCPUs (AMD EPYC, Intel Xeon).", "r²SCAN+rVV10 elastic constants in VASP, 6 runs (100 atoms): 892 to 1,522 s each on 16 vCPUs (AMD EPYC, Intel Xeon).", "HSE06 levels in VASP, 4 runs (100 atoms): 197 to 262 s each on 16 vCPUs (AMD EPYC).", "r²SCAN optical spectrum in VASP, 4 runs (100 atoms): 642 to 935 s each on 16 vCPUs (AMD EPYC).", "r²SCAN response to a field in VASP, 2 runs (100 atoms): 2,581 to 3,118 s each on 16 vCPUs (AMD EPYC).", "r²SCAN+rVV10 force constants in VASP, 2 runs (100 atoms): 432 to 790 s each on 16 vCPUs (AMD EPYC, Intel Xeon)."]}